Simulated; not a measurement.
{"formula": "Sr4Au2Bi5", "space_group": "P2/m", "property": "Bader charges", "method": {"name": "r²SCAN+rVV10, with Bader's analysis of the density", "program": "our DFT code", "known_error": "In our tests on over 100 crystals, our DFT code's and VASP's mean charges of an element differed by 0.01 e in the median, and by about 0.3 e at most, in perchlorates, where our DFT code's match a calculation with all the electrons."}, "notes": ["Sites are numbered by element in the order of the structure's list, and are given only where an element's atoms differ by 0.05 e or more.", "A Bader charge is not an oxidation state: in a salt it's usually smaller, and in an alloy it also counts how the atoms share the space.", "Our own script averages the atoms' charges, and gives any maximum of the density on a bond between two like atoms of a non-metal or metalloid to those atoms.", "Electrons between the atoms, as in an electride, count as an atom's unless the density has a maximum there.", "The values leave out spin–orbit coupling."], "values": {"mean_charges_e": {"Sr": 1.37, "Au": -0.91, "Bi": -0.73}, "charges_of_unlike_sites_e": {"Bi1": -0.29, "Bi2": -0.77, "Bi3": -0.92}, "mean_basin_volumes_Å3": {"Sr": 20.0, "Au": 30.2, "Bi": 40.4}}, "structure": {"cell": {"a": 8.436, "b": 3.894, "c": 10.41, "beta": 89.62}, "sites": [["Sr", "2m", 0.2436, 0, 0.5763], ["Sr", "2m", 0.3228, 0, 0.122], ["Au", "2n", 0.4282, 0.5, 0.38], ["Bi", "1b", 0, 0.5, 0], ["Bi", "2n", 0.0873, 0.5, 0.3157], ["Bi", "2n", 0.3361, 0.5, 0.8377]], "relaxed_in": "r²SCAN+rVV10", "starting_structure": "a calculated one from the Alexandria database"}, "ground_state": {"method": "r²SCAN+rVV10", "program": "our DFT code", "energy_above_hull_meV_per_atom": 128, "magnetic_order": "none"}, "run_times": {"this_property": ["Our DFT code, r²SCAN+rVV10 single point with Bader charges (11 atoms, 264 k-points): 23 s on 16 vCPUs (Intel Xeon)."]}}